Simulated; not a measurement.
{"formula": "K2EuTa5O15", "space_group": "Pbam", "property": "magnetic ground state among collinear orders", "method": {"name": "r²SCAN", "program": "dft", "known_error": "On compounds whose moments are Eu's in our tests, it told rightly whether a magnet has a net moment or is an antiferromagnet in 40 of 65, gave a net moment to 25 of the 51 antiferromagnets, and gave moments to all 6 that have no magnetic order. Its competing phases and elements may have used any of our builds. Put on one zero, their energies agreed within 0.13 meV per atom in nine of ten, but about one magnetic run in fifty ended in another state."}, "notes": ["The moments are spins alone, and a site's is that within a sphere whose radius is about 0.4 of its atom's shortest bond.", "A label such as O6 counts that element's sites, in the structure's order.", "The values with spin–orbit coupling rest on a further run, with no atom moved and the spins started along c. All the others leave it out.", "r²SCAN puts Eu's filled 4f levels too high, which narrows the gap of a compound of divalent Eu or closes it, and its volume can be 5% too small. It also binds trivalent Eu too weakly, by about 0.6 eV for each Eu atom beyond its usual error, in our test against measurement.", "Beside the open 4f shell of trivalent Ce, Eu or Yb, the gap in r²SCAN usually opens at the 4f levels, and was 4 to 8 times too narrow in our tests on five oxides."], "caution": "Some of these results are doubtful; see the notes after them.", "structure": {"cell": {"a": 12.507, "b": 12.631, "c": 3.907}, "sites": [["K", "4g", 0.1651, 0.3258, 0], ["Eu", "2a", 0, 0, 0], ["Ta", "2d", 0, 0.5, 0.5], ["Ta", "4h", 0.074, 0.788, 0.5], ["Ta", "4h", 0.2139, 0.0785, 0.5], ["O", "2c", 0, 0.5, 0], ["O", "4g", 0.0809, 0.8112, 0], ["O", "4g", 0.1921, 0.0729, 0], ["O", "4h", 0.0021, 0.6557, 0.5], ["O", "4h", 0.0686, 0.1479, 0.5], ["O", "4h", 0.1168, 0.947, 0.5], ["O", "4h", 0.1594, 0.4948, 0.5], ["O", "4h", 0.2153, 0.7161, 0.5]], "relaxed_in": "r²SCAN", "starting_structure": "a measured one from the Crystallography Open Database"}, "values": {"magnetic_order": "ferromagnetic", "kind_of_order_is_decided_in_this_method": false, "net_moment_μB_per_formula_unit": 6.0, "magnetisation_T": 0.23, "site_moments_μB": {"Eu": 6.11, "O6": -0.06}, "with_spin_orbit": {"sizes_of_spin_moments_μB": {"Eu": 6.07}, "net_spin_moment_μB_per_formula_unit": 5.98}, "without_it_on_the_same_k_points": {"sizes_of_spin_moments_μB": {"Eu": 6.11}, "net_spin_moment_μB_per_formula_unit": 6.0}, "list_of_orders_from_another_structure_or_filling": [{"order": "parallel spins with another filling of the orbitals", "energy_meV_per_magnetic_atom": -93}, {"order": "spins opposed in none of the Eu–Eu pairs at 3.92 Å and half at 8.89 Å", "energy_meV_per_magnetic_atom": -93}, {"order": "spins opposed in none of the Eu–Eu pairs at 3.92 Å and all at 8.89 Å", "energy_meV_per_magnetic_atom": -93}, {"order": "parallel spins", "energy_meV_per_magnetic_atom": 0}, {"order": "spins opposed in all of the Eu–Eu pairs at 3.92 Å and all at 8.89 Å", "energy_meV_per_magnetic_atom": 25}]}, "ground_state": {"method": "r²SCAN", "program": "dft", "energy_above_hull_meV_per_atom": 0}, "notes_on_the_results": {"notes": ["By their coarse meshes of k-points, the list's energies can be several meV off.", "The runs in the list of orders had another structure, spin state or filling of the orbitals than the ground state, so their energies don't measure the coupling of its spins.", "The crystal's relaxation began in space group P4/mbm with 46 atoms in the primitive cell, and didn't keep that symmetry.", "Its Eu has a moment of about 6 μB, which marks it as trivalent, or nearly so. The real trivalent ion has no moment in its ground state, since its orbital moment, which is left out here, cancels its spin. r²SCAN also puts its one empty majority-spin 4f level at or just above the Fermi level, which closes any real gap or makes it far too narrow.", "The magnetic order is undecided, since no other order was obtained on this structure. The values are for the one that reached it.", "This is the lowest state found from 17 collinear starts. The list's distances and energies, per Eu, are from rougher runs with fewer k-points, on the structure to which parallel spins first relaxed. The lowest of them is this state. The list leaves out further states, from +0.5 up. In the list, the states at 0 and +25 are metals.", "Parallel spins gain 155 meV per Eu on leaving the crystal's symmetry, under which the electrons share a degenerate level's orbitals equally. That comes from filling some of those orbitals rather than others, together with the distortion, and mostly from the filling if the atoms hardly move. No other order was obtained there, so none is compared with it.", "Spin–orbit coupling, which the search of orders leaves out, splits an f shell's levels by itself, so the real crystal may gain nothing by distorting."]}}